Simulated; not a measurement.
{"step": "COH* → OH* + C*", "face": "β-Mo₂N(001)", "about": "Part of a network of reactions for the thermal atomic layer deposition of Mo2N on itself. The slab was cut from the crystal at rev-vdW-DF2's lattice (a = 4.244, c = 7.987 Å), and is 10.3 Å thick, with its lowest 67% of atoms held and Mo and N outermost. In rev-vdW-DF2 it had the lowest surface energy of 12 endings with the film's own formula, of 8 low-index faces that aren't polar, each in its smallest cell. In rev-vdW-DF2's tests of this slab with Cl, CO and an adatom, a finer k-mesh than the energies' moved an energy of adsorption by up to 0.03 eV (1.3%), a wider cell (where the site was the same) by 0.01 eV (0.4%), and more held layers by 0.01 eV (0.6%), where the percentages are of those energies' mean size. In rev-vdW-DF2 3.5% of the bulk crystal's phonon modes are imaginary, down to 125i cm⁻¹, so it may distort, though this slab didn't. By that functional's static energies this ending would take up more N wherever the film is stable, so a lone fragment here binds to a face that would probably be partly covered. Vibrations are taken on a rigid slab, so by the reduced mass the stretch of a bond to one of its N, other than H's, can be a quarter or more too low. The film is taken to be this form of the crystal, though it may grow in another, or be amorphous.", "method": "Plane-wave PAW DFT in our DFT code. rev-vdW-DF2 made the structures and vibrations, from starts that learned potentials proposed, and r²SCAN+rVV10, optB88-vdW and RPBE are single points on those structures. optB88-vdW is close kin to rev-vdW-DF2, so their agreement shows little, and RPBE has no dispersion, so it binds large fragments too weakly. A star marks what is adsorbed. Each fragment is alone in its cell on a clean face, where a film that grows is crowded and rough. Energies are electronic, with no zero-point energy unless they say so. The slab is Mo72N36, with its lowest 72 atoms held, in a cell of 1.08 nm² by 27.5 Å, with a dipole correction. Its k-mesh is 2×2 shifted for structures and 3×3 shifted for energies, which are extrapolated from a Gaussian smearing of 0.2 eV. Each energy had a search for lower electronic states. rev-vdW-DF2's also tested for a magnet, and the other methods have spin only where it found one. Wavenumbers are with the slab held still, so by the reduced mass the stretch of a bond to one of its atoms is too low, by up to about half where that atom is much the lighter. Reactants and products are each at their lowest found, and apart, from runs that aren't among those timed here. Atoms count as bonded within 1.22 times the sum of their covalent radii plus 0.1 Å, and hollows of different stacking aren't told apart.", "search": "The learned potential PET-MAD began 18 scans and 40 guesses with the bonds half made, and refined the lowest, which it also tried at 24 other places. Another learned potential climbed from 32 copies of the lowest tops. DFT tried 2 of the lowest paths, and a lower one may exist. Moves between sites and conformers are taken to be faster than the step. One calculator jumped between all these structures, which is the likely cause of any warning on its trajectory's energy.", "known_errors": ["Against 15 barriers of small molecules on Ru, Rh, Ir and NiAl, derived from measurements (three are those of functionals that match molecular beams, one of them RPBE), the mean absolute error was 0.41 eV (46% of the mean size) in rev-vdW-DF2, 0.50 (55%) in r²SCAN+rVV10, 0.35 (39%) in optB88-vdW and 0.16 (18%) in RPBE. On average rev-vdW-DF2 put the 7 from the gas 0.56 eV (77%) too low, the 5 splittings on the surface 0.29 eV (31%) too low and the 3 recombinations 0.28 eV (22%) too high. In rev-vdW-DF2, 29 differences between them of over 0.2 eV (0.87 on average) were 58% off, and 86% had the right sign. So rev-vdW-DF2 missed our pass mark (0.2 eV and 25%, with differences under 50% off and 85% right in sign). RPBE met it. Trends between faces are barely tested. No measured case had a halogen, a precursor or a large ligand, or was on Mo or a silicide.", "A random 162 steps were searched again on PET-MAD alone, about three times as hard and from another seed. In rev-vdW-DF2 its top was over 0.1 eV lower (about 14% of a typical barrier) in 24, and that much higher in 11. Only 10 of the lower ones were converged saddles that lead to the products, and those were at most 0.5 eV lower.", "As a test of the program alone, VASP made r²SCAN+rVV10 single points on the same structures for 1099 steps of smaller fragments without spin. Its barriers differed from our DFT code's by a mean 0.004 eV (0.6% of their mean size), and by at most 0.03."], "outcome": "The top is a saddle that was converged on DFT's forces, with a negative curvature along its mode. DFT relaxations from its two sides gave the structures before and after it. Those could stop at 0.05 eV/Å, so either may be a shelf and no true minimum.", "top_above_the_reactants_eV": {"rev-vdW-DF2": 0.07, "r²SCAN+rVV10": 0.07, "optB88-vdW": 0.07, "RPBE": 0.08, "range": "0.01 eV, of values near zero (0.00 eV without RPBE)"}, "reaction_energy_eV": {"rev-vdW-DF2": -1.42, "r²SCAN+rVV10": -1.5, "optB88-vdW": -1.45, "RPBE": -1.3, "range": "0.20 eV, 14% of their mean size (0.08 eV without RPBE)", "signs": "agree"}, "rates": {"about": "By transition-state theory, at kT/h over the highest in free energy of the top and the two sides, with no tunnelling, diffusion or count of equivalent paths. Where two fragments meet, a constant is per site, and is to be multiplied by both coverages. The adsorbate's atoms vibrate harmonically on a rigid slab, with imaginary modes and those under 50 cm⁻¹ raised to that, which understates the entropy of what is loosely bound.", "°C": [200, 300, 400], "forward": {"rev-vdW-DF2_zero_point_change_to_the_top_eV": -0.03, "rev-vdW-DF2_prefactor_over_the_top_at_300_°C_per_s": "5.5e+12", "log10_rate_constant_per_s": {"rev-vdW-DF2": [12.3, 12.4, 12.5], "r²SCAN+rVV10": [12.3, 12.4, 12.5], "optB88-vdW": [12.3, 12.4, 12.5], "RPBE": [12.2, 12.4, 12.4], "range": [0.1, 0.0, 0.1], "range_without_RPBE": [0.0, 0.0, 0.0]}}, "backward": {"rev-vdW-DF2_zero_point_change_to_the_top_eV": -0.02, "rev-vdW-DF2_prefactor_over_the_top_at_300_°C_per_s": "6.8e+12", "log10_rate_constant_per_s": {"rev-vdW-DF2": [-3.0, -0.2, 1.8], "r²SCAN+rVV10": [-3.8, -0.9, 1.2], "optB88-vdW": [-3.3, -0.4, 1.6], "RPBE": [-1.7, 0.9, 2.7], "range": [2.1, 1.8, 1.5], "range_without_RPBE": [0.8, 0.7, 0.6]}}}, "in_rev-vdW-DF2": {"apart": {"COH*": "C to 4 Mo; O to 1 Mo", "C*": "C to 5 Mo", "OH*": "O to 2 Mo"}, "along_the_path": {"before": {"eV_against_the_top_on_the_structures_mesh": -0.08, "parting_C1–O2_Å": 1.49, "bonded": "C to 4 Mo; O to 1 Mo"}, "top": {"eV_against_the_top_on_the_structures_mesh": 0.0, "parting_C1–O2_Å": 1.75, "bonded": "C to 5 Mo; O to 1 Mo"}, "after": {"eV_against_the_top_on_the_structures_mesh": -1.21, "parting_C1–O2_Å": 3.15, "bonded": "C to 5 Mo; O to 1 Mo"}}, "at_the_top": {"bonds_to_the_slab_Å": {"C1–Mo(s)": [2.13, 2.13, 2.14, 2.23, 2.67], "O2–Mo(s)": [2.21]}, "own_bonds_Å": {"C1–O2": 1.75, "O2–H3": 0.98}, "bader_charge_e": -1.23, "bader_charges_e": {"C1": -0.81, "O2": -0.95, "H3": 0.53}, "work_function_eV": {"clean": 4.15, "with_it": 4.21}, "d_band_centre_of_the_bonded_atoms_when_clean_eV": -0.33, "largest_move_of_a_slab_atom_Å": 0.15, "wavenumbers_cm-1": "335i 193 257 378 532 541 660 835 3567", "structure_Å": "C1 0.00 0.00 0.52; O2 -0.78 -0.90 1.81; H3 -1.43 -0.29 2.21; Mo(s) 0.07 0.06 -2.14; Mo(s) -1.40 -1.40 -0.25; Mo(s) 1.50 1.47 -0.24; Mo(s) -1.30 1.50 -0.25; Mo(s) 1.48 -1.33 -0.25"}}, "run_times": ["a search for a fragment's poses with the learned potential PET-MAD (111 atoms): 201 s on 16 vCPUs (AMD EPYC).", "a search for a step's saddles with the learned potential PET-MAD (111 atoms): 2,391 s on 16 vCPUs (Intel Xeon).", "rev-vdW-DF2 search for a saddle and its ends in our DFT code, with the learned potential PET-MAD choosing the steps (111 atoms): 813 s on 16 vCPUs (AMD EPYC).", "rev-vdW-DF2 relaxation of a slab in our DFT code (108 atoms): 56 s on 16 vCPUs (AMD EPYC).", "rev-vdW-DF2 single point on a slab in our DFT code, with a search for lower electronic states, 3 runs (108 to 111 atoms): 31 to 1,487 s each on 16 vCPUs (AMD EPYC, Intel Xeon).", "r²SCAN+rVV10 single point on a slab in our DFT code, with a search for lower electronic states, 2 runs (108 to 111 atoms): 217 to 227 s each on 16 vCPUs (AMD EPYC).", "optB88-vdW single point on a slab in our DFT code, with a search for lower electronic states, 2 runs (108 to 111 atoms): 95 to 99 s each on 16 vCPUs (AMD EPYC, Intel Xeon).", "RPBE single point on a slab in our DFT code, with a search for lower electronic states, 2 runs (108 to 111 atoms): 76 to 122 s each on 16 vCPUs (AMD EPYC, Intel Xeon).", "searches for saddles and their ends with a learned potential, and not DFT (111 atoms): 23 s on one shared H100.", "rev-vdW-DF2 force constants of an adsorbate by finite differences in our DFT code (111 atoms): 358 s on 16 vCPUs (AMD EPYC)."]}